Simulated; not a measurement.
{"formula": "Y2IrPtSi4", "space_group": "Amm2", "property": "optical response and colour of a metal", "method": {"name": "r²SCAN", "program": "dft", "known_error": "In our tests on 21 metals, its reflectance near 633 nm missed the measured one by 4 percentage points in the median, but by 19 to 28 in copper, TiN and AuAl₂, and in an earlier test by 38 in VN."}, "notes": ["The spectrum is that of independent particles, without local fields or spin–orbit coupling. The free electrons' damping isn't calculated, but taken as 0.1 eV. The transitions between bands are smeared by 0.1 eV, and their lifetimes, which would smooth peaks and dips, are left out.", "A reflectance is a flat surface's at normal incidence, and the colour is that of its mirror reflection in daylight. They and ε are means over polarisations. The film is free-standing and has that mean ε, and the sunlight is AM1.5G. The sphere is far smaller than the wavelength, and a value for a range is a mean over photon energy.", "The lowest plasmon is taken as the first energy at which ε₁ rises through zero with an ε₂ under 2, or under 5 if that zero is sharp. The strongest peak of energy loss can lie far higher. Over 8 eV ε₁ often grazes zero, so the plasmon can be many eV wide, and another zero could have counted. Its energy hasn't been tested against measurement."], "values": {"unscreened_plasma_energy_of_free_electrons_eV": 4.98, "least_unscreened_plasma_energy_over_polarisations_eV": 2.97, "polarisation_of_plasmon_and_onset": "along b", "lowest_plasmon_eV": 17.93, "interband_onset_eV": null, "reflectance_percent": {"450 nm": 44, "550 nm": 50, "633 nm": 51, "650 nm": 52}, "permittivity_at_633_nm": {"ε1": -0.87, "ε2": 13}, "interband_ε2": {"0.5 eV": 46, "0.75 eV": 38, "1 eV": 28, "1.25 eV": 20, "1.5 eV": 18, "2 eV": 13, "3 eV": 11, "5 eV": 8.0}, "plasmonic_quality_−ε1/ε2_at_633_nm": 0.07, "colour_CIELAB": {"L*": 76, "a*": -2, "b*": 6, "C*": 7}, "sunlight_absorbed_by_an_opaque_piece_percent": 42, "daylight_through_a_10_nm_film_percent": 32, "width_of_hyperbolic_range_eV": 0.0, "absorption_of_a_small_sphere_in_water_um2_per_um3": {"400 to 700 nm": 19, "700 to 1350 nm": 6.7}, "mean_interband_ε2_from_800_to_2500_nm": 29}, "structure": {"cell": {"a": 4.166, "b": 4.131, "c": 16.723}, "sites": [["Y", "2a", 0, 0, 0], ["Y", "2b", 0.5, 0, 0.2094], ["Ir", "2a", 0, 0, 0.7833], ["Pt", "2b", 0.5, 0, 0.4311], ["Si", "2a", 0, 0, 0.355], ["Si", "2a", 0, 0, 0.6435], ["Si", "2b", 0.5, 0, 0.5719], ["Si", "2b", 0.5, 0, 0.8534]], "relaxed_in": "r²SCAN", "starting_structure": "a calculated one from the Open Quantum Materials Database"}, "ground_state": {"method": "r²SCAN", "program": "dft", "energy_above_hull_meV_per_atom": 22, "magnetic_order": "none"}, "notes_on_the_results": {"notes": ["The free electrons' plasma energy is 4.98 eV (5.7 along a, 5.7 along b and 3.0 along c). The plasmon is given for light polarised along b, where the crystal conducts best. That polarisation's ε₁ first rises through zero at 1.67 eV, but with an ε₂ of 12 that is too damped to count as a plasmon. The lowest zero that is sharp, or has little loss, is the plasmon at 17.93 eV.", "For light polarised along b, the ε₂ of the transitions between bands is already over 1 at 0.3 eV, the lowest energy that is looked at, so no onset is given. A clear window, in which it stays under 1 just above the plasmon, is looked for only where the plasmon lies under 5 eV.", "At 633 nm, by axis, ε is −11 + 12i along a, 1.1 + 11i along b and 7.0 + 15i along c. Depending on the polarisation, it reflects 68% along a, 42% along b and 44% along c, a contrast of 25 points by the unrounded values.", "The absorption of a small sphere of it in water has no strong, clear peak between 0.5 and 5 eV, but rises to 57 μm² per μm³ by 5 eV. The sphere's plasmon needs ε₁ near −3.5 and a small ε₂.", "From 4.80 eV to 7.46 eV, ε₁ is negative for one polarisation and positive for another, and that is the widest of several such stretches. But to count as hyperbolic it has to be larger in size than ε₂ in both, and no such range is 0.05 eV wide. Within that stretch it comes nearest at 6.40 eV, where ε is 0.68 + 6.5i along a, 1.6 + 7.1i along b and −1.6 + 7.2i along c."]}, "run_times": {"this_property": ["r²SCAN single point with independent-particle optics (8 atoms, 540 k-points, 270-point k-mesh for the optics, 101 bands, k·p interpolation between the k-points): 76 s on 4 vCPUs (AMD EPYC)."]}}